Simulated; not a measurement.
{"formula": "Cd4GeSe6", "space_group": "Cc", "property": "orbital make-up of the electronic states", "method": {"name": "r²SCAN+rVV10, with Löwdin's projections of the states", "program": "our DFT code", "known_error": "In our tests on 61 crystals, our DFT code and VASP agreed within 0.05 eV on a centre and 1 point on a share nine times in ten, but another choice of orbitals often changes a share by 10 to 60% of itself, and typically moves a centre by 0.1 eV, or by 0.3 for an early metal's d and 0.7 for a metal's p."}, "notes": ["Our DFT code projects the states on free atoms' orbitals, made orthogonal by Löwdin's method, and our own script averages over energy, so counts and shares are approximate.", "A shell's centre is the mean energy of the middle 80% of its filled states, over all its element's atoms, and its marks are the means around their 10% and 90% points. Its count includes its share of the bonds, so a formally empty shell has one too.", "In our tests against measurement (in arXiv:1505.05245 and arXiv:2007.11150), r²SCAN put the d states of Zn and Cd 1.6 to 3.2 eV too high.", "Energies are from the valence-band top, and states are counted down to −17 eV. A shell may have gaps between its marks, so its centre is a mean and needn't be a level. Weight in a distant band can pull a mark far out, and the centre too.", "The shares of the highest filled and the lowest empty state are means over any states that are degenerate with them. Those within 0.3 eV can differ, since a flatter band nearby can outweigh that state.", "These states are calculated without spin–orbit coupling, which would split Se 4p.", "The remaining notes are on the crystal's structure and ground state.", "The gap in r²SCAN+rVV10 is typically 20 to 30% too narrow, by our tests."], "caution": "Some of these results are doubtful; see the notes after them.", "values": {"filled_shells": {"Cd 4d": {"electrons_per_atom": 10.0, "centre_eV": -7.89, "lower_mark_eV": -8.1, "upper_mark_eV": -7.6}, "Ge 4s": {"electrons_per_atom": 1.3, "centre_eV": -9.57, "lower_mark_eV": -13.8, "upper_mark_eV": -6.6}, "Ge 4p": {"electrons_per_atom": 2.3, "centre_eV": null, "lower_mark_eV": null, "upper_mark_eV": -2.1}, "Se 4p": {"electrons_per_atom": 4.9, "centre_eV": -2.02, "lower_mark_eV": -4.9, "upper_mark_eV": -0.5}}, "shares_within_0.3_eV_of_the_valence_band_top_percent": {"Se 4p": 94, "Cd 4d": 3, "the rest": 3}, "shares_within_0.3_eV_of_the_conduction_band_bottom_percent": {"Se 4p": 25, "Ge 4s": 7, "the rest": 67}, "shares_of_the_highest_filled_state_percent": {"Se 4p": 95, "Cd 4d": 2, "Ge 4p": 1, "the rest": 2}, "shares_of_the_lowest_empty_state_percent": {"Se 4p": 16, "Ge 4s": 4, "the rest": 80}}, "structure": {"cell": {"a": 12.893, "b": 7.439, "c": 12.89, "beta": 109.88}, "sites": [["Cd", "4a", 0, 0.0755, 0], ["Cd", "4a", 0.1323, 0.2993, 0.3418], ["Cd", "4a", 0.3142, 0.3891, 0.6925], ["Cd", "4a", 0.3423, 0.1061, 0.0075], ["Ge", "4a", 0.066, 0.2315, 0.7558], ["Se", "4a", 0.1074, 0.4852, 0.6684], ["Se", "4a", 0.1442, 0.2818, 0.9456], ["Se", "4a", 0.1452, 0.0178, 0.2041], ["Se", "4a", 0.3215, 0.2476, 0.5064], ["Se", "4a", 0.3749, 0.2588, 0.2064], ["Se", "4a", 0.4473, 0.2708, 0.8859]], "relaxed_in": "r²SCAN+rVV10", "starting_structure": "a measured one from the Crystallography Open Database"}, "ground_state": {"method": "r²SCAN+rVV10", "program": "our DFT code", "energy_above_hull_meV_per_atom": 1, "magnetic_order": "none"}, "notes_on_the_results": {"notes": ["Part of Ge 4p lies far down, among the s bands, which pull its lower mark down to −12.6 eV, and can pull its centre too, which comes out at −5.65 eV, so neither is given as a value.", "The rest of the states lies in shells that aren't named, such as most elements' outer s, or in no orbital, as between the atoms. At the conduction-band bottom it is so large that the named shells are a poor description. Most metals' empty p shells aren't projected on, so their neighbours' counts and shares take in part of that weight."]}, "run_times": {"this_property": ["Our DFT code, r²SCAN+rVV10 single point with density of states (22 atoms, 4×4×4 k-mesh, 9×9×9 k-mesh for the density of states): 6.3 min on 16 vCPUs (AMD EPYC)."]}}